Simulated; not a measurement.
{"formula": "Sc2AgAu", "space_group": "Fm-3m", "property": "Mössbauer parameters", "of": {"nucleus": "197Au"}, "method": {"name": "r²SCAN", "program": "dft", "known_error": "In our tests on ten salts, and no alloy, its splittings missed the measured ones by 0.4 mm/s on average, and by as much where they were small."}, "notes": ["The parameters are for atoms at rest. They are calculated with harder PAW data than usual. Velocities are for the γ ray of 77.3 keV.", "The line was fitted to shifts from −1.47 to +2.45 mm/s, so one outside that range may be further off.", "The values leave out spin–orbit coupling."], "structure": {"cell": {"a": 6.789}, "sites": [["Sc", "8c", 0.25, 0.25, 0.25], ["Ag", "4a", 0, 0, 0], ["Au", "4b", 0.5, 0.5, 0.5]], "relaxed_in": "r²SCAN", "starting_structure": "a calculated one from the Open Quantum Materials Database"}, "values": {"sites": {"Au": {"isomer_shift_mm_per_s": null, "quadrupole_splitting_mm_per_s": 0}}}, "ground_state": {"method": "r²SCAN", "program": "dft", "energy_above_hull_meV_per_atom": 14, "magnetic_order": "none"}, "notes_on_the_results": {"notes": ["At Au the isomer shift comes out as +5.63 mm/s.", "By Löwdin's projections, Au's d orbitals hold 9.58 electrons. These counts move charge from anions to cations, so they compare only between sites with like neighbours, and to about 0.03 electron.", "The isomer shift is against a source in Pt, from the density at the nucleus by a straight line that is fitted to the measured shifts of 12 sites. It misses those by nearly a fifth of their range, so the shift isn't given as a value."]}, "run_times": {"this_property": ["r²SCAN single point with electric field gradients, 2 runs (4 atoms, 800 eV cutoff): 23 s (17×17×17 k-mesh) and 45 s (23×23×23 k-mesh) on 4 vCPUs (AMD EPYC).", "r²SCAN single point (4 atoms, 14×14×14 k-mesh): 7 s on 4 vCPUs (AMD EPYC).", "Together these used 5.0 vCPU-minutes."]}}